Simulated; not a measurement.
{"formula": "K5InMo4O16", "space_group": "C2/c", "property": "refractive index and optical absorption", "method": {"name": "r²SCAN by independent particles, moved to HSE06's gap, without excitons, local fields, phonons or spin–orbit coupling", "program": "dft", "known_error": "In our tests on 54 crystals with direct gaps over 1.2 eV, it missed the refractive index measured below the gap by 3% on average, while Abbe numbers were about a quarter too high, and absorption near the edge was often only half the measured."}, "notes": ["The onsets share the error of HSE06's gap. In our tests on 35 oxides of early transition metals to which it gave over 4 eV, HSE06's gap was always wider than the measured one, mostly an edge of absorption, by 1.0 eV on average.", "Coordinates of k are in the reciprocal axes of the conventional cell.", "The remaining notes are on the crystal's structure and ground state.", "A measured crystal that otherwise matches it is reported with a distortion to a lower symmetry, which the calculated one lacks.", "In a wide-gap oxide of Ti, V, Nb, Ta, Mo or W, the gap in r²SCAN is typically 0 to 15% below the measured edge of absorption, by our tests."], "values": {"refractive_index_at_long_wavelengths": 1.85, "electronic_permittivity": 3.43, "refractive_index_at_589_nm": 1.89, "refractive_index_at_589_nm_by_polarisation": {"at 13° from c": 1.87, "along b": 1.88, "at 11° from a": 1.92}, "birefringence_at_long_wavelengths": 0.047, "birefringence_at_589_nm": 0.051, "abbe_number": 32, "onset_of_direct_absorption_at_1_per_μm_eV": 5.23, "onset_above_band_gap_eV": 0.18, "onset_of_direct_absorption_at_10_per_μm_eV": 5.72, "direct_absorption_at_589_nm_per_μm": 0, "efficiency_of_an_ideal_solar_cell_0.5_μm_thick_by_direct_absorption_percent": 0.0}, "structure": {"cell": {"a": 14.614, "b": 12.091, "c": 10.491, "beta": 113.82}, "sites": [["K", "4e", 0, 0.1082, 0.25], ["K", "8f", 0.2067, 0.3706, 0.5704], ["K", "8f", 0.2191, 0.099, 0.0646], ["In", "4e", 0, 0.6143, 0.25], ["Mo", "8f", 0.088, 0.3666, 0.1342], ["Mo", "8f", 0.1034, 0.1344, 0.659], ["O", "8f", 0.0213, 0.0943, 0.9198], ["O", "8f", 0.0294, 0.3147, 0.4], ["O", "8f", 0.0948, 0.3997, 0.9703], ["O", "8f", 0.1062, 0.4919, 0.2347], ["O", "8f", 0.1074, 0.272, 0.7341], ["O", "8f", 0.1548, 0.1327, 0.534], ["O", "8f", 0.1701, 0.0345, 0.7856], ["O", "8f", 0.1747, 0.2633, 0.2196]], "relaxed_in": "r²SCAN", "starting_structure": "a measured one from the Crystallography Open Database"}, "ground_state": {"method": "r²SCAN", "program": "dft", "energy_above_hull_meV_per_atom": 0, "magnetic_order": "none"}, "notes_on_the_results": {"notes": ["Every transition is moved up by 1.06 eV, which makes the least direct gap 5.05 eV, as in HSE06. That is also its band gap.", "The transition across r²SCAN's least direct gap, at the zone-boundary point k = (1, 0, 0), is forbidden or nearly so: its Kane energy 2|p|²/m is under 0.01 eV. The first transition at that point whose mean Kane energy is 1 eV or more lies 0.89 eV higher.", "Some polarisation reaches 1 per μm at 5.10 eV, and at 5.38 eV all of them do, a spread of 0.27 eV. The first polarisation lies at 13° from a and the last along b, 90° apart. In between, the strongest absorption falls back to 1.1 per μm, at 5.19 eV.", "Up to 12 eV, the mean ε₂, smoothed by 0.1 eV, has peaks of 6.0 at 6.2 eV, 5.3 at 9.4 eV and 3.6 at 11.2 eV.", "The remaining notes are on the crystal's structure and ground state.", "The crystal's relaxation began in space group Cc with 52 atoms in the primitive cell, and ended within 0.03 Å of the higher symmetry of space group C2/c."]}, "run_times": {"this_property": ["HSE06 single point with band energies (52 atoms, 9 k-points, bands at 6 k-points): 2.1 min on 32 vCPUs (Intel Xeon).", "r²SCAN single point with independent-particle optics (52 atoms, 24 k-points, 12-point k-mesh for the optics, 422 bands, k·p interpolation between the k-points): 3.9 min on 16 vCPUs (Intel Xeon).", "r²SCAN single point with independent-particle optics (52 atoms, 24 k-points, 1 k-point for the optics, 135 empty bands): 60 s on 16 vCPUs (AMD EPYC).", "Together these used 2.5 vCPU-hours."]}}